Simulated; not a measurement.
{"series": "Cs through sheets with a six-atom hole (one ring)", "what_changes": "the sheet", "about": "These values are gathered from the members' own records, and the series may have further members that aren't given here. A pair of members is compared in the methods that have both. The methods disagree on it if two put it in opposite orders, each by more than any stated margin, and it's otherwise too close to tell if one is within that margin. Signs are counted likewise. A percentage is null where the mean size is within the margin. Agreement between methods doesn't show that they're right.", "quantities": [{"quantity": "the barrier for one neutral atom to pass through, from where it lands on the upper face (0 where it falls into the opening; a low one can hide a deep trap, as it leaves out the energy to get away), in eV", "methods_and_checks": ["Plane-wave PAW DFT in our DFT code, on a neutral, free-standing sheet. r²SCAN+rVV10 (in TaS₂ and NbS₂, rev-vdW-DF2) relaxed the minima and paths, which the learned potential PET-MAD-S 1.6 proposed, and the other functionals are single points at its structures. The barriers are unchecked, as we found no measured one for a metal's passage through a known opening. Against related measurements, mostly on supported sheets or bulk crystals, r²SCAN+rVV10 missed two of our marks. Taking a top under the free atom's energy plus 0.3 eV as passable, it gave 4 of 5 reported outcomes (3 of them inferred with DFT's help), but not the only one that was blocked, Au at bilayer silica. For K on graphene it gave a binding 46% (0.46 eV) stronger, and a height just over 7% lower, than those on graphite, against marks of 25% and 7%. It met our marks on 6 bond lengths in graphene's holes (1.2% off on average; 4 are EXAFS fits of N-doped carbon powders) and on adatoms' sites and magnetism (5 of 6 right, but not Co's site). The search can miss a lower path or minimum. A second one, with other random starts and twice the effort, moved 5 of 58 random cases' barriers by over 0.1 eV: one down by 0.4 eV (53%), and four up by 8 to 14%. Another learned potential led DFT to a barrier over 0.1 eV lower in 2 of 27 (by 4 to 5%), and to such a deeper minimum in 1 of 28 (by 7% of its binding). Cells about twice as large moved 10 barriers by 0.05 eV on average (1.5% of their mean, but 45% of the smallest), and their binding energies by up to 7%, though the cases that depend most on the k-mesh weren't among them. In 4 cases VASP, on the same structures, differed by up to 0.02 eV in the barrier (at most 8%) and up to 0.13 eV in the binding energy (29% of that one)."], "members": [{"member": "graphene", "note": "In r²SCAN+rVV10 the opening holds the atom 1.4 eV more tightly than the perfect sheet does, so getting away costs more than passing.", "r²SCAN+rVV10": 0.44, "HSE06+rVV10": 0.44, "rev-vdW-DF2": 0.45, "RPBE": 0.68}, {"member": "monolayer h-BN", "note": "In r²SCAN+rVV10 the opening holds the atom 3.0 eV more tightly than the perfect sheet does, so getting away costs more than passing.", "r²SCAN+rVV10": 0.25, "HSE06+rVV10": 0.21, "rev-vdW-DF2": 0.27, "RPBE": 0.41}], "agreement": {"margin": 0.1, "all methods": {"on_each_member's_sign": {"agree": 2, "disagree": 0}, "on_each_pair's_order": {"agree": 1, "disagree": 0}}, "HSE06+rVV10 against r²SCAN+rVV10": {"on_each_member's_sign": {"agree": 2, "disagree": 0}, "on_each_pair's_order": {"agree": 1, "disagree": 0}, "mean_difference": -0.02, "mean_absolute_difference_as_percent_of_the_mean_size": 5.8, "mean_absolute_difference_in_changes_between_members_as_percent_of_their_mean_size": 21.1}, "rev-vdW-DF2 against r²SCAN+rVV10": {"on_each_member's_sign": {"agree": 2, "disagree": 0}, "on_each_pair's_order": {"agree": 1, "disagree": 0}, "mean_difference": 0.015, "mean_absolute_difference_as_percent_of_the_mean_size": 4.3, "mean_absolute_difference_in_changes_between_members_as_percent_of_their_mean_size": 5.3}, "RPBE against r²SCAN+rVV10": {"on_each_member's_sign": {"agree": 2, "disagree": 0}, "on_each_pair's_order": {"agree": 1, "disagree": 0}, "mean_difference": 0.2, "mean_absolute_difference_as_percent_of_the_mean_size": 58.0, "mean_absolute_difference_in_changes_between_members_as_percent_of_their_mean_size": 42.1}}}, {"quantity": "the atom's binding energy in the deepest minimum that was found at the opening with the sheet's atoms in their places, from the free atom (positive where it binds), in eV", "methods_and_checks": ["Plane-wave PAW DFT in our DFT code, on a neutral, free-standing sheet. r²SCAN+rVV10 (in TaS₂ and NbS₂, rev-vdW-DF2) relaxed the minima and paths, which the learned potential PET-MAD-S 1.6 proposed, and the other functionals are single points at its structures. The barriers are unchecked, as we found no measured one for a metal's passage through a known opening. Against related measurements, mostly on supported sheets or bulk crystals, r²SCAN+rVV10 missed two of our marks. Taking a top under the free atom's energy plus 0.3 eV as passable, it gave 4 of 5 reported outcomes (3 of them inferred with DFT's help), but not the only one that was blocked, Au at bilayer silica. For K on graphene it gave a binding 46% (0.46 eV) stronger, and a height just over 7% lower, than those on graphite, against marks of 25% and 7%. It met our marks on 6 bond lengths in graphene's holes (1.2% off on average; 4 are EXAFS fits of N-doped carbon powders) and on adatoms' sites and magnetism (5 of 6 right, but not Co's site). The search can miss a lower path or minimum. A second one, with other random starts and twice the effort, moved 5 of 58 random cases' barriers by over 0.1 eV: one down by 0.4 eV (53%), and four up by 8 to 14%. Another learned potential led DFT to a barrier over 0.1 eV lower in 2 of 27 (by 4 to 5%), and to such a deeper minimum in 1 of 28 (by 7% of its binding). Cells about twice as large moved 10 barriers by 0.05 eV on average (1.5% of their mean, but 45% of the smallest), and their binding energies by up to 7%, though the cases that depend most on the k-mesh weren't among them. In 4 cases VASP, on the same structures, differed by up to 0.02 eV in the barrier (at most 8%) and up to 0.13 eV in the binding energy (29% of that one)."], "members": [{"member": "graphene", "r²SCAN+rVV10": 3.09, "HSE06+rVV10": 3.12, "rev-vdW-DF2": 3.28, "RPBE": 2.73}, {"member": "monolayer h-BN", "r²SCAN+rVV10": 3.28, "HSE06+rVV10": 3.19, "rev-vdW-DF2": 2.9, "RPBE": 2.46}], "agreement": {"margin": 0.1, "all methods": {"on_each_member's_sign": {"agree": 2, "disagree": 0}, "on_each_pair's_order": {"agree": 0, "disagree": 1}}, "HSE06+rVV10 against r²SCAN+rVV10": {"on_each_member's_sign": {"agree": 2, "disagree": 0}, "on_each_pair's_order": {"agree": 0, "disagree": 0, "too_close_to_tell": 1}, "mean_difference": -0.03, "mean_absolute_difference_as_percent_of_the_mean_size": 1.9, "mean_absolute_difference_in_changes_between_members_as_percent_of_their_mean_size": 63.2}, "rev-vdW-DF2 against r²SCAN+rVV10": {"on_each_member's_sign": {"agree": 2, "disagree": 0}, "on_each_pair's_order": {"agree": 0, "disagree": 1}, "mean_difference": -0.095, "mean_absolute_difference_as_percent_of_the_mean_size": 8.9, "mean_absolute_difference_in_changes_between_members_as_percent_of_their_mean_size": 300.0}, "RPBE against r²SCAN+rVV10": {"on_each_member's_sign": {"agree": 2, "disagree": 0}, "on_each_pair's_order": {"agree": 0, "disagree": 1}, "mean_difference": -0.59, "mean_absolute_difference_as_percent_of_the_mean_size": 18.5, "mean_absolute_difference_in_changes_between_members_as_percent_of_their_mean_size": 242.1}}}]}